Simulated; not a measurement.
{"formula": "RbHSO4", "space_group": "Pc", "property": "point defect", "of": {"defect": "F on O's site", "site": ["O", "2a", 0.8438, 0.4912, 0.9354]}, "method": {"name": "DD-RSH-CAM supercell at one k-point, with the atoms held where r²SCAN left them after a search in PBEsol, and corrected for its size", "program": "VASP 6.6.1, with our DFT code for the band gap and the permittivities, and pydefect 0.10.1 for the correction", "known_error": "Seventeen donors' levels were 0.19 eV from measured ones on average, but the six deeper than 0.1 eV were 0.4 off and the worst 1.7."}, "notes": ["VASP then ran DD-RSH-CAM on four of the defect's structures and on the perfect cell, with the atoms held. Those are the states that were stable in r²SCAN or might become so, and the hybrid hasn't tested any other charge. The valence-band top is the perfect cell's highest level, moved by r²SCAN's step from its k-point to the true top, and the gap of 10.8 eV is DD-RSH-CAM's by our DFT code. DD-RSH-CAM's share of exact exchange falls from 100% at short range to 46% at long range, which is the inverse of the crystal's electronic permittivity, and is half way between at 0.3 Å.", "The exact exchange is cut off at 7.4 Å, the radius of a sphere of the supercell's volume, but the nearest images lie only 9.2 Å apart. A bond's or an ion's electrons spread over an Å or two, so they partly exchange with their own copies, which lowers the valence band, and can put a level in DD-RSH-CAM too high in the gap by perhaps 0.2 eV.", "The remaining notes are on the crystal's structure and ground state.", "The gap in r²SCAN is typically 20 to 30% too narrow, by our tests."], "caution": "Some of these results are doubtful; see the notes after them.", "structure": {"cell": {"a": 14.347, "b": 4.585, "c": 14.774, "beta": 120.9}, "sites": [["Rb", "2a", 0, 0.0139, 0], ["Rb", "2a", 0.2508, 0.4184, 0.3296], ["Rb", "2a", 0.5001, 0.1557, 0.7511], ["Rb", "2a", 0.7466, 0.4088, 0.579], ["H", "2a", 0.0035, 0.4313, 0.3046], ["H", "2a", 0.246, 0.0214, 0.0222], ["H", "2a", 0.4974, 0.4032, 0.0653], ["H", "2a", 0.7553, 0.0144, 0.2772], ["S", "2a", 0.2527, 0.4548, 0.0855], ["S", "2a", 0.4991, 0.0201, 0.9874], ["S", "2a", 0.7475, 0.4455, 0.3338], ["S", "2a", 0.997, 0.0084, 0.743], ["O", "2a", 0.0398, 0.2364, 0.3313], ["O", "2a", 0.0908, 0.0946, 0.7362], ["O", "2a", 0.1567, 0.4726, 0.5906], ["O", "2a", 0.215, 0.2211, 0.9947], ["O", "2a", 0.2911, 0.2993, 0.5492], ["O", "2a", 0.3397, 0.3263, 0.1823], ["O", "2a", 0.4004, 0.0961, 0.8892], ["O", "2a", 0.4972, 0.1922, 0.0797], ["O", "2a", 0.5011, 0.2828, 0.5177], ["O", "2a", 0.5973, 0.1054, 0.9883], ["O", "2a", 0.6596, 0.3179, 0.3426], ["O", "2a", 0.7105, 0.3031, 0.7617], ["O", "2a", 0.7831, 0.2167, 0.2775], ["O", "2a", 0.8438, 0.4912, 0.9354], ["O", "2a", 0.9096, 0.1176, 0.146], ["O", "2a", 0.9586, 0.2433, 0.7838]], "relaxed_in": "r²SCAN", "starting_structure": "a calculated one from the Materials Project"}, "values": {"stable_charges": null, "transition_levels": null}, "ground_state": {"method": "r²SCAN", "program": "our DFT code", "energy_above_hull_meV_per_atom": 0, "magnetic_order": "none"}, "notes_on_the_results": {"notes": ["Charges from +1 to −1 were calculated, in a supercell of 112 atoms whose images lie 9.2 Å apart. There, at one mean-value k-point, away from Γ, VASP relaxed twelve defect structures with PBEsol, and then, with r²SCAN, the best at each charge that the defect held. A relaxation stops, often at its first step in the second functional, once it is predicted to gain under 4 meV more in the first or 8 meV in the second, and that gain is counted. One that runs out of steps may have up to 50 meV left. The size correction (after Kumagai and Oba) uses a static permittivity of 4.5 to 5.7 by axis. Of three sites it is on the one that is lowest at a charge of +1, by 0.21 and 0.36 eV in PBEsol. Its other charges were started only there, and on another site its levels may differ. Of the 16 sites that O has, only three were calculated.", "Its levels in DD-RSH-CAM aren't settled, since the exact exchange reaches too far for a supercell of this shape.", "Counting from the valence-band top, the study from r²SCAN's energies, in HSE06's gap of 7.4 eV, has (+1/0) unsettled at 3.10 eV; (0/−1) at 3.94 eV. That puts (0/−1) 3.43 eV below HSE06's conduction-band bottom. That study's energy at a charge of 0 isn't plain r²SCAN's, whose self-interaction tends to spread a carrier. The trapped hole's energy is taken from its orbital, as calculated in the same structure without that carrier.", "These further numbers aren't settled. By DD-RSH-CAM's own states, at +1, 0 and −1, the metastable (0/−1) lies 5.42 eV above the valence-band top, and (+1/−1) lies 4.56 eV below the conduction-band bottom."]}, "run_times": {"this_property": ["Our DFT code, r²SCAN DFPT permittivity and Born charges with their ground state (56 atoms, 15 k-points, further k-points of its own for the field's response): 1.7 min on 16 vCPUs (Intel Xeon).", "Our DFT code, RPA@r²SCAN dielectric matrix at one q-point with its ground state (56 atoms, 2 k-points, 3,479 empty bands, 100 eV screening cutoff): 12 min on 16 vCPUs (Intel Xeon).", "Our DFT code, DD-RSH-CAM single point (56 atoms, 12 k-points): 7.4 min on 32 vCPUs (Intel Xeon).", "Our DFT code, r²SCAN single point (56 atoms, 15 k-points): 24 s on 16 vCPUs (Intel Xeon).", "Our DFT code, HSE06 single point (56 atoms, 12 k-points): 4.9 min on 32 vCPUs (Intel Xeon).", "Our DFT code, r²SCAN single point with band energies (56 atoms, 36 k-points, bands at 4 k-points): 26 s on 16 vCPUs (AMD EPYC).", "Our DFT code, r²SCAN DFPT Γ-point phonons, permittivity and Born charges with their ground state (56 atoms, 15 k-points, further k-points of its own for the field's response): 13 min on 16 vCPUs (Intel Xeon).", "pydefect, finite-size charge corrections, 16 runs: 2 to 3 s each on 4 vCPUs, summing to 35 s.", "Its runs, timed or not, include those on the perfect crystal, and the semilocal search for the defect's structures."]}}